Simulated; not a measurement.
{"formula": "Ti8PdAg3", "space_group": "P4/mmm", "property": "optical response and colour of a metal", "method": {"name": "r²SCAN", "program": "dft", "known_error": "In our tests on 21 metals, its reflectance near 633 nm missed the measured one by 4 percentage points in the median, but by 19 to 28 in copper, TiN and AuAl₂, and in an earlier test by 38 in VN."}, "notes": ["The spectrum is that of independent particles, without local fields or spin–orbit coupling. The free electrons' damping isn't calculated, but taken as 0.1 eV. The transitions between bands are smeared by 0.1 eV, and their lifetimes, which would smooth peaks and dips, are left out.", "A reflectance is a flat surface's at normal incidence, and the colour is that of its mirror reflection in daylight. They and ε are means over polarisations. The film is free-standing and has that mean ε, and the sunlight is AM1.5G. The sphere is far smaller than the wavelength, and a value for a range is a mean over photon energy.", "r²SCAN puts the filled d bands of Ag too high, so any transitions from them begin too low, in a true metal by some tenths of an eV.", "The lowest plasmon is taken as the first energy at which ε₁ rises through zero with an ε₂ under 2, or under 5 if that zero is sharp. The strongest peak of energy loss can lie far higher. Over 8 eV ε₁ often grazes zero, so the plasmon can be many eV wide, and another zero could have counted. Its energy hasn't been tested against measurement."], "structure": {"cell": {"a": 2.935, "c": 23.42}, "sites": [["Ti", "2g", 0, 0, 0.1589], ["Ti", "2g", 0, 0, 0.3332], ["Ti", "2h", 0.5, 0.5, 0.0787], ["Ti", "2h", 0.5, 0.5, 0.4127], ["Pd", "1a", 0, 0, 0], ["Ag", "1b", 0, 0, 0.5], ["Ag", "2h", 0.5, 0.5, 0.2458]], "relaxed_in": "r²SCAN", "starting_structure": "a guess, made by putting other elements into another crystal's structure, and relaxing or resizing it with learned potentials"}, "values": {"unscreened_plasma_energy_of_free_electrons_eV": 3.39, "least_unscreened_plasma_energy_over_polarisations_eV": 3.31, "polarisation_of_plasmon_and_onset": "none, as they are those of the mean ε", "lowest_plasmon_eV": 11.6, "interband_onset_eV": null, "reflectance_percent": {"450 nm": 59, "550 nm": 61, "633 nm": 61, "650 nm": 61}, "permittivity_at_633_nm": {"ε1": -1.3, "ε2": 30}, "interband_ε2": {"0.5 eV": 44, "0.75 eV": 33, "1 eV": 32, "1.25 eV": 29, "1.5 eV": 35, "2 eV": 29, "3 eV": 12, "5 eV": 6.2}, "plasmonic_quality_−ε1/ε2_at_633_nm": 0.04, "colour_CIELAB": {"L*": 82, "a*": -2, "b*": 1, "C*": 2}, "sunlight_absorbed_by_an_opaque_piece_percent": 40, "daylight_through_a_10_nm_film_percent": 16, "width_of_hyperbolic_range_eV": 0.0, "absorption_of_a_small_sphere_in_water_um2_per_um3": {"400 to 700 nm": 14, "700 to 1350 nm": 3.8}, "mean_interband_ε2_from_800_to_2500_nm": 33}, "ground_state": {"method": "r²SCAN", "program": "dft", "energy_above_hull_meV_per_atom": 3, "magnetic_order": "none"}, "notes_on_the_results": {"notes": ["The free electrons' plasma energy is 3.39 eV (3.3 across c and 3.5 along c). The mean ε₁ first rises through zero at 0.73 eV, but with an ε₂ of 37 that is too damped to count as a plasmon. The lowest zero that is sharp, or has little loss, is the plasmon at 11.60 eV.", "Up to 8 eV, the mean ε₂ of the transitions between bands has local peaks of 37 at 1.6 eV and 7.9 at 6.0 eV. It is already over 1 at 0.3 eV, the lowest energy that is looked at, so no onset is given. A clear window, in which it stays under 1 just above the plasmon, is looked for only where the plasmon lies under 5 eV.", "Between 0.5 and 5 eV, a small sphere of it in water absorbs with its most prominent peak at 4.84 eV, where its cross-section for each volume is 83 μm² per μm³ and ε is −2.9 + 5.3i for the polarisation that absorbs most. The sphere's plasmon needs ε₁ near −3.5 and a small ε₂.", "From 5.28 eV to 5.88 eV, ε₁ is negative for one polarisation and positive for another, and that is the widest of several such stretches. But to count as hyperbolic it has to be larger in size than ε₂ in both, and no such range is 0.05 eV wide. Within that stretch it comes nearest at 5.60 eV, where ε is −2.6 + 8.2i across c and 0.70 + 6.6i along c."]}, "run_times": {"this_property": ["r²SCAN single point with independent-particle optics (12 atoms, 288 k-points, 144-point k-mesh for the optics, 194 bands, k·p interpolation between the k-points): 2.7 min on 4 vCPUs (AMD EPYC)."]}}